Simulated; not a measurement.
{"formula": "WPt6In", "space_group": "P4/mmm", "property": "relaxed structure and formation energy", "method": {"name": "r²SCAN", "program": "our DFT code", "known_error": "On alloys and other crystals with few anions or none in our tests, it missed measured formation enthalpies by 0.05 eV per atom and volumes by 1.5% on average. Its competing phases and elements may have used any of our builds. Put on one zero, their energies agreed within 0.13 meV per atom in nine of ten, but about one magnetic run in fifty ended in another state."}, "notes": ["A learned potential took the relaxation's first steps, and DFT finished it. No distortion of lower symmetry was looked for, except any that an order of spins or orbitals brings, so the crystal may be unstable against one.", "The values with spin–orbit coupling rest on a further run, with no atom moved and the spins started along c. All the others leave it out. In our tests on six compounds, our DFT code and VASP differed by 0.01 eV per atom on average in the coupling's effect on the formation energy.", "The hull is built from a list of measured and predicted phases of these elements, in the same method. Most of those were relaxed by a learned potential and then loosely by DFT, which in a few left the potential's cell as it was.", "In our tests the cohesive energies of 22 transition metals missed by 0.4 eV per atom on average, and a compound carries its elements' errors in proportion.", "The states at the Fermi level are averaged over about 0.1 eV.", "A label such as Pt1 counts that element's sites, in the structure's order.", "The formation energy is relative to bcc W, fcc Pt and tetragonal In.", "Our list of phases has no other structure of this formula, so none was compared.", "The magnetic orders were compared without spin–orbit coupling, which is strong on W, and can change which is lowest."], "caution": "Some of these results are doubtful; see the notes after them.", "structure": {"cell": {"a": 3.969, "c": 8.008}, "sites": [["W", "1a", 0, 0, 0], ["Pt", "1c", 0.5, 0.5, 0], ["Pt", "1d", 0.5, 0.5, 0.5], ["Pt", "4i", 0, 0.5, 0.2365], ["In", "1b", 0, 0, 0.5]], "relaxed_in": "r²SCAN", "before_relaxation": {"source": "a calculated one from the Alexandria database", "space_group": "P4/mmm", "cell": {"a": 4.002, "c": 8.068}, "sites": [["W", "1a", 0, 0, 0], ["Pt", "1c", 0.5, 0.5, 0], ["Pt", "1d", 0.5, 0.5, 0.5], ["Pt", "4i", 0, 0.5, 0.236], ["In", "1b", 0, 0, 0.5]]}}, "values": {"formation_energy_eV_per_atom": -0.342, "energy_above_hull_meV_per_atom": 31, "cohesive_energy_eV_per_atom": 5.9, "band_gap_eV": 0.0, "states_at_fermi_level_per_eV_per_atom": 0.49, "unenhanced_sommerfeld_coefficient_mJ_per_K2_per_mol_of_atoms": 1.15, "density_g_per_cm3": 19.34, "volume_Å3_per_atom": 15.77, "magnetic_order": "ferromagnetic", "kind_of_order_is_decided_in_this_method": false, "net_moment_μB_per_formula_unit": 0.67, "formation_energy_with_spin_orbit_eV_per_atom": -0.316, "band_gap_with_spin_orbit_eV": 0.0, "states_at_fermi_level_with_spin_orbit_per_eV_per_atom": 0.57, "dimensions_of_bonding": 3, "is_polar": false, "nearest_neighbours_Å": {"Pt–Pt": 2.74, "W–Pt": 2.74, "Pt–In": 2.81}, "neighbours": {"W": "12 Pt (8 at 2.74 and 4 at 2.81 Å) [cuboctahedron]", "Pt1": "8 Pt at 2.74 Å and 4 W at 2.81 Å [cuboctahedron]", "Pt2": "4 In at 2.81 Å and 8 Pt at 2.90 Å [cuboctahedron]", "Pt3": "2 W at 2.74 Å, 8 Pt (2 at 2.74, 4 at 2.81 and 2 at 2.90 Å) and 2 In at 2.90 Å [cuboctahedron]", "In": "12 Pt (4 at 2.81 and 8 at 2.90 Å) [cuboctahedron]"}, "shortest_distances_of_other_pairs_Å": {"W–W": 3.97, "In–In": 3.97}, "lowest_mixture_of_other_formulas": [{"formula": "WPt12In3", "space_group": "P4/mmm", "share_of_atoms": 0.667, "formation_energy_eV_per_atom": -0.408, "structure_is_from": "Alexandria"}, {"formula": "WPt4", "space_group": "I4/m", "share_of_atoms": 0.208, "formation_energy_eV_per_atom": -0.276, "structure_is_by_analogy": true}, {"formula": "WPt2", "space_group": "Immm", "share_of_atoms": 0.125, "formation_energy_eV_per_atom": -0.348, "structure_is_from": "the Materials Project"}], "energy_above_that_mixture_meV_per_atom": 31}, "notes_on_the_results": {"notes": ["The magnetic order is undecided, since the lowest states are too close to rank with confidence. DFT often gives a metal weak moments that the real one lacks, so this one's may not be real.", "Spin–orbit coupling takes its largest spin moment from 0.54 to 0.32 μB."]}, "run_times": {"relaxation_and_ground_state": ["The learned potential PET-MAD, first guess at the structure, which DFT may not use (8 atoms): 12 s on 4 vCPUs (AMD EPYC).", "Our DFT code, r²SCAN single point, 16 runs: from 8 s (8 atoms, 294 k-points, light settings) to 30 s (8 atoms, 726 k-points, spin-polarised) on 4 vCPUs (AMD EPYC), summing to 4.7 min.", "Our DFT code, r²SCAN single point, 3 runs (spin-polarised): from 11 s (16 atoms, 196 k-points, light settings) to 29 s (32 atoms, 100 k-points, light settings) on 16 vCPUs (AMD EPYC), summing to 58 s.", "Our DFT code, r²SCAN relaxation (8 atoms, 294 k-points, 5 steps): 16 s on 4 vCPUs (AMD EPYC).", "Our DFT code, r²SCAN relaxation (8 atoms, 726 k-points, spin-polarised, 4 steps): 17 s on 16 vCPUs (AMD EPYC).", "Our DFT code, r²SCAN single point (16 atoms, 147 k-points, spin-polarised, light settings): 89 s on 4 vCPUs (AMD EPYC).", "Our DFT code, r²SCAN single point, 2 runs (16 atoms, spin-polarised, light settings): 28 s (150 k-points) and 36 s (192 k-points) on 16 vCPUs (AMD EPYC).", "Our DFT code, r²SCAN single point with band energies (8 atoms, 784 k-points, bands at 164 k-points, spin-polarised): 17 s on 16 vCPUs (AMD EPYC).", "Our DFT code, r²SCAN single point with density of states (8 atoms, 144 k-points, 1,152-point k-mesh for the density of states, spin-polarised): 7 s on 16 vCPUs (AMD EPYC).", "Our DFT code, r²SCAN+SOC single point with density of states (8 atoms, 144 k-points, 1,152-point k-mesh for the density of states): 27 s on 16 vCPUs (AMD EPYC).", "Together these used 77 vCPU-minutes."]}}